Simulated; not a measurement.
{"formula": "C5H8N4O", "space_group": "P2_1/c", "property": "Bader charges", "method": {"name": "r²SCAN+rVV10, with Bader's analysis of the density", "program": "our DFT code", "known_error": "In our tests on over 100 crystals, our DFT code's and VASP's mean charges of an element differed by 0.01 e in the median, and by about 0.3 e at most, in perchlorates, where our DFT code's match a calculation with all the electrons."}, "notes": ["Sites are numbered by element in the order of the structure's list, and are given only where an element's atoms differ by 0.05 e or more.", "A Bader charge is not an oxidation state: in a salt it's usually smaller, and in an alloy it also counts how the atoms share the space.", "Our own script averages the atoms' charges, and gives any maximum of the density on a bond between two like atoms of a non-metal or metalloid to those atoms.", "The remaining notes are on the crystal's structure and ground state.", "In a crystal of molecules, the gap in r²SCAN+rVV10 was typically 35 to 45% narrower than by G₀W₀ in our tests."], "values": {"mean_charges_e": {"C": 0.76, "H": 0.34, "O": -1.28, "N": -1.3}, "charges_of_unlike_sites_e": {"C1": 0.27, "C2": 1.52, "C3": 0.2, "C4": 0.9, "C5": 0.9, "H1": 0.46, "H2": 0.07, "H3": 0.06, "H4": 0.08, "H5": 0.51, "H6": 0.5, "H7": 0.51, "H8": 0.49, "N1": -1.33, "N2": -1.17, "N3": -1.38, "N4": -1.35}, "mean_basin_volumes_Å3": {"C": 8.8, "H": 4.0, "O": 15.7, "N": 18.4}}, "structure": {"cell": {"a": 5.833, "b": 12.454, "c": 9.876, "beta": 112.5}, "sites": [["C", "4e", 0.01, 0.0267, 0.2132], ["C", "4e", 0.2195, 0.7363, 0.6103], ["C", "4e", 0.4349, 0.6679, 0.6381], ["C", "4e", 0.4639, 0.1178, 0.7258], ["C", "4e", 0.4669, 0.1477, 0.968], ["H", "4e", 0.0296, 0.167, 0.5381], ["H", "4e", 0.1277, 0.5308, 0.2377], ["H", "4e", 0.0755, 0.5491, 0.4018], ["H", "4e", 0.0855, 0.5539, 0.7229], ["H", "4e", 0.1254, 0.175, 0.3025], ["H", "4e", 0.1931, 0.7172, 0.9024], ["H", "4e", 0.3129, 0.1188, 0.2255], ["H", "4e", 0.3216, 0.0777, 0.3912], ["O", "4e", 0.1212, 0.7423, 0.7029], ["N", "4e", 0.1315, 0.7075, 0.9851], ["N", "4e", 0.2104, 0.1047, 0.289], ["N", "4e", 0.3815, 0.077, 0.6107], ["N", "4e", 0.3934, 0.1324, 0.0604]], "relaxed_in": "r²SCAN+rVV10", "starting_structure": "a measured one from the Crystallography Open Database"}, "ground_state": {"method": "r²SCAN+rVV10", "program": "our DFT code", "energy_above_hull_meV_per_atom": 177, "magnetic_order": "none"}, "run_times": {"this_property": ["Our DFT code, r²SCAN+rVV10 single point with Bader charges (72 atoms, 60 k-points): 48 s on 16 vCPUs (Intel Xeon)."]}}